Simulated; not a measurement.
{"material": "amorphous SiO₂/largely crystalline HfO₂ with an oxide layer of 50% Al and 50% Tc", "family": "dipole layers between amorphous silica and largely crystalline hafnia", "design": {"dopant": "Tc", "codopant": "Al", "share": 50}, "added_cations_1e14_per_cm2": {"Al": 3.63, "Tc": 3.63}, "method": "Learned potentials made this structure. NEP89 quenched the two films, and PET-MAD relaxed them, and then, with every mass set to 25 u, melted the middle of the stack at 5000 K, held it at 3200 K for 4.5 ps, cooled it to 1400 K in 9 ps and then to 100 K, and relaxed it. r²SCAN at 500 eV (PAW, Γ point, dipole correction) then relaxed it for up to 12 steps, towards 0.12 eV/Å. Atoms tagged 0 stayed where the potentials put them, and those tagged 2 moved as one body. The undoped stacks' and crystalline oxides' values were calculated beforehand in the DFT code, with the same PAW files. A threshold shift is the vacuum step of a blank, which is the same stack with a layer of HfO₂, less this stack's. In trials with Tc alone, no chain of bonds joined the silica to the hafnia in 8 of 11 cells. The shift of such a cell is that of two separate faces with the oxide between them, and not of a bonded gate stack.", "check_against_measurements": "This method missed its check: for six elements, differences between mean shifts were 0.32 V off, where 0.25 was allowed and predicting no change gives 0.44. That supports a large change's direction, and not its size. The other quantities are unchecked. Measured with Al alone, in other stacks: +40 mV for each 10¹⁴/cm² (Suarez-Segovia et al., IEEE Electron Device Letters), and +0.12 V for 0.56 nm of its oxide (Zheng et al., IEEE Transactions on Electron Devices, 2022). No measured shift was compared for Tc.", "limits": "There is no silicon channel, gate metal or fixed charge, and the layer was put at the interface by hand. The potentials have no explicit long-range electrostatics. PET-MAD's energies favour large dipoles more than r²SCAN's do, so it probably exaggerates differences between layers. The slab's free faces can set its gap. The melt's height is fixed by an assumed volume for each oxide, which the added thickness mostly repeats.", "note": "This is one small glass. Its step scatters from glass to glass by 0.6 to 1.2 V, depending on the layer, so only the mean of many is a prediction. A state's shares are as the DFT code divides it among the atoms, and another division would give other shares.", "zero_of_the_shifts": "The blank only adds HfO₂ to HfO₂, which should shift nothing, yet its vacuum step lies 0.26 ± 0.05 V from that of the stack with no layer, for an unknown cause. So the zero of these shifts is unsure by about that much, and those from the blank were mostly more negative than the measured ones.", "left_out_of_the_mean_because": "the gap was under 0.2 eV", "r2SCAN": {"vacuum_step_hafnia_less_silica_eV": -3.154, "slab_gap_eV": 0.017, "highest_filled_state_shares": {"O": 0.96, "Si": 0.04, "Hf": 0.0, "Tc": 0.0, "Al": 0.0}, "lowest_empty_state_shares": {"O": 0.47, "Si": 0.0, "Hf": 0.03, "Tc": 0.49, "Al": 0.0}, "threshold_shift_V": 1.296, "largest_force_left_eV_per_angstrom": 1.581, "dopants": {"Al": {"effective_coordination_number": 4.38, "oxygen_bond_angstrom": 1.795, "share_of_its_oxygens_on_Si": 0.29, "share_of_its_oxygens_on_Hf": 0.57}, "Tc": {"effective_coordination_number": 3.88, "oxygen_bond_angstrom": 1.72, "share_of_its_oxygens_on_Si": 0.0, "share_of_its_oxygens_on_Hf": 0.44}}, "Si_O_Si_bridges": 44, "oxygens_on_one_Si": 8, "O_O_bonds": 0}, "structure_from_the_learned_potentials": {"cell_angstrom": [10.5, 10.5, 31.0], "elements": "O O Si O Si O O O O O Si Si O O O O O O O Si O O Si O O O O O Si O O O O Si O Si O Si O O Si O O O Si O O O Si O Si Si Si Si Si O O O O O O O O O Si Si Si Si O Si O Si Hf O O O Hf Hf O O O O O O Hf Hf O O O O O O O O O O O O O O O Hf Hf O O Hf Hf O O Hf Hf O O O Hf O O Hf Hf Hf O Hf O O O O O Hf O O Hf Hf O Hf O O O O Hf Hf O O Hf Hf Tc O O O O O Tc O O O O Tc O O O O Al O Al Al O O O O Al O Tc O", "tags": "0001001101111000001110110011010100000101011001001011111111001111100000001122122121212221211112212222221121111222212211221121211222112111121211121111111111111111111111111111", "positions_angstrom": [[3.497, 2.172, 6.494], [4.709, 10.22, 8.821], [0.591, 2.062, 8.856], [7.404, 2.532, 9.543], [2.102, 1.363, 6.504], [1.678, 7.81, 5.396], [0.822, 2.155, 10.437], [3.077, 3.291, 11.687], [9.574, 1.588, 8.512], [8.649, 0.491, 10.723], [6.855, 3.979, 9.942], [8.401, 4.97, 12.387], [5.553, 3.892, 10.886], [1.025, 2.388, 5.839], [9.637, 4.157, 6.587], [4.038, 8.484, 6.048], [7.383, 0.137, 8.463], [5.687, 0.768, 6.654], [4.684, 7.682, 11.183], [4.176, 4.479, 11.482], [8.116, 7.848, 10.066], [10.448, 8.305, 9.129], [4.512, 1.001, 9.782], [8.004, 4.623, 10.874], [1.365, 6.654, 7.777], [8.922, 6.267, 8.208], [8.699, 8.766, 7.412], [2.324, 7.797, 10.046], [2.509, 8.99, 6.154], [9.839, 10.301, 19.926], [2.26, 10.498, 5.629], [3.036, 0.758, 10.371], [4.19, 7.248, 8.425], [8.236, 1.189, 9.331], [9.948, 6.637, 5.862], [6.011, 10.142, 7.796], [7.526, 5.428, 6.168], [3.772, 7.077, 10.001], [5.747, 3.474, 6.569], [4.644, 9.68, 12.913], [4.978, 2.168, 7.109], [9.717, 4.128, 12.834], [8.613, 6.553, 12.422], [4.911, 2.234, 8.752], [9.001, 5.64, 6.716], [6.856, 8.563, 12.195], [5.216, 6.1, 6.529], [1.629, 1.094, 8.053], [1.661, 0.95, 11.122], [0.963, 3.523, 8.216], [5.334, 8.237, 12.576], [8.972, 7.829, 8.668], [5.27, 0.669, 12.7], [2.928, 2.517, 13.109], [8.228, 7.936, 11.674], [3.602, 5.512, 10.384], [2.002, 3.151, 14.28], [1.812, 1.368, 12.689], [6.573, 4.87, 8.622], [2.074, 9.091, 7.707], [9.777, 0.905, 13.035], [5.425, 1.024, 11.114], [0.69, 10.189, 11.102], [4.298, 1.757, 13.478], [9.712, 10.392, 11.774], [6.244, 4.941, 7.015], [4.938, 7.596, 7.057], [1.471, 7.997, 8.702], [6.199, 8.6, 7.329], [1.042, 6.544, 6.178], [1.518, 5.007, 5.894], [0.704, 3.779, 6.614], [9.846, 9.013, 21.421], [4.555, 8.062, 21.278], [6.332, 6.547, 23.788], [9.832, 4.024, 23.598], [6.2, 3.926, 21.246], [8.082, 5.432, 24.08], [8.078, 9.311, 25.534], [4.327, 7.456, 18.687], [6.332, 4.022, 23.597], [6.562, 5.277, 19.921], [2.832, 6.546, 23.79], [6.551, 2.246, 15.942], [4.581, 5.432, 24.08], [1.08, 0.184, 24.066], [8.085, 6.872, 25.6], [0.42, 4.779, 17.459], [9.831, 1.303, 23.78], [8.136, 10.448, 21.891], [9.964, 5.053, 20.05], [1.04, 5.21, 21.988], [4.576, 4.689, 18.307], [4.579, 9.312, 25.538], [4.582, 6.871, 25.604], [4.575, 5.109, 21.972], [6.329, 9.275, 23.585], [4.58, 4.058, 25.549], [9.832, 6.549, 23.778], [4.58, 1.616, 25.595], [9.832, 9.278, 23.583], [6.332, 8.021, 25.171], [2.851, 4.147, 21.537], [4.266, 2.808, 20.939], [2.832, 9.272, 23.584], [5.381, 2.964, 17.369], [8.242, 6.284, 20.231], [1.36, 2.719, 21.297], [8.573, 2.541, 14.655], [1.08, 5.432, 24.079], [9.832, 8.02, 25.165], [1.082, 4.058, 25.551], [1.081, 1.615, 25.597], [2.829, 0.068, 19.997], [2.832, 8.021, 25.171], [2.831, 1.299, 23.779], [6.324, 10.379, 19.972], [2.927, 9.16, 21.517], [9.832, 2.765, 25.178], [6.331, 2.764, 25.177], [8.19, 5.169, 21.946], [8.047, 1.184, 20.201], [8.08, 4.058, 25.553], [6.314, 2.494, 19.459], [2.83, 4.022, 23.595], [1.414, 7.875, 21.385], [8.209, 0.748, 18.09], [4.58, 0.183, 24.065], [1.077, 6.871, 25.601], [6.331, 1.299, 23.782], [9.797, 3.689, 21.485], [4.685, 1.083, 19.933], [8.081, 1.616, 25.599], [0.963, 1.078, 20.157], [5.86, 4.661, 15.647], [7.914, 10.141, 15.561], [8.745, 4.92, 15.675], [1.08, 9.31, 25.537], [10.442, 2.581, 13.786], [8.081, 0.186, 24.065], [3.313, 3.226, 16.595], [7.846, 7.948, 21.303], [6.203, 9.098, 21.532], [2.831, 2.765, 25.175], [8.41, 9.76, 17.214], [5.371, 7.231, 13.834], [7.162, 4.678, 13.479], [8.453, 3.458, 17.941], [9.783, 2.264, 20.021], [9.353, 8.924, 12.252], [1.961, 2.104, 16.525], [2.468, 0.678, 15.836], [0.329, 2.411, 15.922], [1.009, 10.422, 21.907], [6.7, 0.823, 13.361], [3.48, 6.036, 18.433], [2.345, 5.614, 19.859], [9.966, 7.481, 20.095], [8.534, 6.245, 18.099], [10.004, 9.233, 17.203], [7.476, 1.179, 14.802], [2.641, 6.228, 17.008], [0.77, 6.361, 20.606], [7.356, 3.82, 15.077], [4.615, 0.071, 21.946], [7.878, 2.704, 21.55], [4.369, 4.92, 13.008], [7.417, 8.587, 17.903], [5.555, 5.526, 14.085], [1.554, 1.759, 18.213], [9.236, 4.839, 17.351], [4.461, 1.386, 17.99]]}, "structure_after_r2SCAN": {"cell_angstrom": [10.5, 10.5, 31.0], "elements": "O O Si O Si O O O O O Si Si O O O O O O O Si O O Si O O O O O Si O O O O Si O Si O Si O O Si O O O Si O O O Si O Si Si Si Si Si O O O O O O O O O Si Si Si Si O Si O Si Hf O O O Hf Hf O O O O O O Hf Hf O O O O O O O O O O O O O O O Hf Hf O O Hf Hf O O Hf Hf O O O Hf O O Hf Hf Hf O Hf O O O O O Hf O O Hf Hf O Hf O O O O Hf Hf O O Hf Hf Tc O O O O O Tc O O O O Tc O O O O Al O Al Al O O O O Al O Tc O", "tags": "0001001101111000001110110011010100000101011001001011111111001111100000001122122121212221211112212222221121111222212211221121211222112111121211121111111111111111111111111111", "positions_angstrom": [[3.497, 2.172, 6.494], [4.709, 10.22, 8.821], [0.591, 2.062, 8.856], [7.404, 2.53, 9.539], [2.102, 1.363, 6.504], [1.678, 7.81, 5.396], [0.86, 2.203, 10.43], [3.092, 3.482, 11.719], [9.574, 1.588, 8.512], [8.676, 0.525, 10.734], [6.893, 3.986, 9.928], [8.549, 5.064, 12.272], [5.61, 3.915, 10.902], [1.025, 2.388, 5.839], [9.637, 4.157, 6.587], [4.038, 8.484, 6.048], [7.383, 0.137, 8.463], [5.687, 0.768, 6.654], [4.737, 7.994, 11.056], [4.285, 4.575, 11.534], [8.11, 7.961, 9.995], [10.448, 8.305, 9.129], [4.573, 1.01, 9.799], [8.085, 4.624, 10.812], [1.365, 6.654, 7.777], [8.922, 6.267, 8.208], [8.71, 8.752, 7.34], [2.32, 7.822, 10.055], [2.509, 8.99, 6.154], [10.582, 11.524, 20.086], [2.26, 10.498, 5.629], [3.118, 0.835, 10.465], [4.19, 7.248, 8.425], [8.236, 1.189, 9.331], [9.948, 6.637, 5.862], [6.011, 10.142, 7.796], [7.526, 5.428, 6.168], [3.81, 7.209, 10.002], [5.747, 3.474, 6.569], [4.744, 9.873, 12.92], [4.978, 2.168, 7.109], [9.842, 4.227, 12.785], [8.738, 6.646, 12.253], [4.911, 2.234, 8.752], [9.001, 5.64, 6.716], [6.948, 8.696, 12.146], [5.216, 6.1, 6.529], [1.629, 1.094, 8.053], [1.715, 1.042, 11.153], [0.963, 3.523, 8.216], [5.397, 8.458, 12.463], [8.986, 7.846, 8.612], [5.379, 0.848, 12.727], [2.972, 2.661, 13.099], [8.305, 8.054, 11.588], [3.758, 5.684, 10.513], [2.083, 3.295, 14.309], [1.832, 1.536, 12.711], [6.573, 4.87, 8.622], [2.074, 9.091, 7.707], [9.796, 1.026, 13.041], [5.536, 1.089, 11.115], [0.753, 10.277, 11.171], [4.347, 1.918, 13.449], [9.755, 10.484, 11.799], [6.244, 4.941, 7.015], [4.938, 7.596, 7.057], [1.471, 7.997, 8.702], [6.199, 8.6, 7.329], [1.042, 6.544, 6.178], [1.518, 5.007, 5.894], [0.704, 3.779, 6.614], [10.555, 10.232, 21.555], [5.235, 9.336, 21.321], [7.06, 7.831, 23.931], [10.56, 5.308, 23.741], [7.032, 5.215, 21.491], [8.81, 6.716, 24.223], [8.805, 10.595, 25.676], [5.067, 8.449, 18.554], [7.06, 5.307, 23.739], [7.296, 6.443, 19.992], [3.559, 7.831, 23.932], [6.535, 2.852, 15.805], [5.309, 6.717, 24.223], [1.808, 1.468, 24.208], [8.813, 8.156, 25.743], [0.76, 5.224, 17.238], [10.559, 2.588, 23.923], [8.854, 11.679, 22.077], [10.678, 6.33, 20.155], [1.76, 6.519, 22.126], [4.955, 5.632, 18.191], [5.307, 10.596, 25.68], [5.309, 8.155, 25.746], [5.323, 6.399, 22.129], [7.056, 10.559, 23.727], [5.308, 5.342, 25.692], [10.56, 7.834, 23.921], [5.307, 2.9, 25.737], [10.56, 10.562, 23.725], [7.06, 9.306, 25.313], [3.593, 5.444, 21.678], [4.889, 4.086, 21.114], [3.559, 10.557, 23.726], [5.245, 3.99, 16.9], [8.947, 7.544, 20.208], [2.066, 4.023, 21.394], [8.689, 2.786, 14.736], [1.808, 6.716, 24.222], [10.56, 9.304, 25.308], [1.81, 5.342, 25.694], [1.809, 2.9, 25.739], [3.519, 1.336, 20.174], [3.559, 9.305, 25.314], [3.558, 2.583, 23.921], [7.043, 11.553, 20.14], [3.625, 10.436, 21.651], [10.559, 4.05, 25.321], [7.059, 4.049, 25.319], [8.874, 6.487, 22.03], [8.77, 2.457, 20.481], [8.808, 5.342, 25.695], [7.108, 3.59, 20.176], [3.557, 5.307, 23.738], [2.083, 9.156, 21.52], [8.812, 1.694, 18.28], [5.307, 1.467, 24.207], [1.804, 8.155, 25.743], [7.059, 2.583, 23.925], [10.57, 4.971, 21.614], [5.432, 2.357, 20.174], [8.809, 2.9, 25.741], [1.663, 2.322, 20.302], [6.188, 5.315, 15.575], [7.908, 10.726, 16.073], [8.908, 5.33, 15.682], [1.808, 10.595, 25.679], [10.494, 2.678, 13.796], [8.809, 1.47, 24.208], [3.358, 3.964, 16.337], [8.577, 9.169, 21.438], [6.924, 10.293, 21.654], [3.559, 4.049, 25.317], [8.857, 10.634, 17.563], [5.364, 7.428, 13.681], [7.328, 4.87, 13.4], [8.788, 4.37, 18.238], [10.484, 3.517, 20.15], [9.422, 9.0, 12.253], [2.11, 2.612, 16.414], [2.83, 1.187, 16.052], [0.427, 2.578, 15.928], [1.717, 11.7, 22.07], [6.746, 1.024, 13.526], [4.05, 7.13, 18.426], [3.05, 6.875, 19.956], [10.681, 8.747, 20.158], [9.27, 7.082, 17.954], [10.442, 10.287, 17.195], [7.441, 1.553, 14.963], [3.033, 7.351, 17.132], [1.461, 7.628, 20.717], [7.594, 4.199, 15.05], [5.327, 1.305, 22.112], [8.783, 3.969, 21.899], [4.572, 4.95, 13.065], [8.278, 9.434, 18.67], [5.777, 5.8, 13.923], [1.918, 2.589, 18.169], [9.596, 5.514, 17.301], [5.092, 2.639, 18.268]]}, "run_times": ["melt and quench of 2 cells with the learned potential PET-MAD, 64 runs (172 atoms): 3,551 to 6,414 s each on 4 vCPUs (AMD EPYC, Intel Xeon).", "r²SCAN relaxation, 128 runs (172 atoms): 168 to 1,793 s each on 16 vCPUs (AMD EPYC, Intel Xeon).", "HSE06 single point, 2 runs (172 atoms): 1,101 to 1,253 s each on 16 vCPUs (AMD EPYC, Intel Xeon)."]}